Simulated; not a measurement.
{"formula": "SrZn3Al4", "space_group": "P4/mmm", "property": "orbital make-up of the electronic states", "method": {"name": "r²SCAN, with Löwdin's projections of the states", "program": "our DFT code", "known_error": "In our tests on 61 crystals, our DFT code and VASP agreed within 0.05 eV on a centre and 1 point on a share nine times in ten, but another choice of orbitals often changes a share by 10 to 60% of itself, and typically moves a centre by 0.1 eV, or by 0.3 for an early metal's d and 0.7 for a metal's p."}, "notes": ["Our DFT code projects the states on free atoms' orbitals, made orthogonal by Löwdin's method, and our own script averages over energy, so counts and shares are approximate.", "A shell's centre is the mean energy of the middle 80% of its filled states, over all its element's atoms, and its marks are the means around their 10% and 90% points. Its count includes its share of the bonds, so a formally empty shell has one too.", "In our tests against measurement (in arXiv:1505.05245 and arXiv:2007.11150), r²SCAN put the d states of Zn and Cd 1.6 to 3.2 eV too high.", "Energies are from the Fermi level, and states are counted down to −17 eV. A shell may have gaps between its marks, so its centre is a mean and needn't be a level. Weight in a distant band can pull a mark far out, and the centre too.", "Densities of states are of both spins, and are converged to about 5%, except beside narrow peaks and in dips. Those at the Fermi level are averaged over about 0.1 eV, so beside a steep edge they take in its tail.", "The rest of the states lies in shells that aren't named, such as most elements' outer s, or in no orbital, as between the atoms. Most metals' empty p shells aren't projected on, so their neighbours' counts and shares take in part of that weight.", "The empty d shell of Sr is projected on for the shares, and not for the counts.", "The d shell of Sr is wide enough to take in part of the neighbours' states, so its weight at the Fermi level can be too high."], "values": {"filled_shells": {"Zn 3d": {"electrons_per_atom": 9.9, "centre_eV": -7.72, "lower_mark_eV": -8.3, "upper_mark_eV": -7.2}, "Al 3p": {"electrons_per_atom": 2.6, "centre_eV": -3.24, "lower_mark_eV": -7.6, "upper_mark_eV": -0.6}}, "states_at_the_fermi_level_per_eV_per_atom": 0.25, "mean_states_per_eV_per_atom_in_ranges_from_the_fermi_level": {"−1.5 to 0 eV": 0.38, "−0.3 to 0 eV": 0.32, "0 to 0.3 eV": 0.25, "0 to 1.5 eV": 0.24}, "shares_at_the_fermi_level_percent": {"Al 3p": 53, "Sr 4d": 17, "Zn 3d": 2, "the rest": 28}, "states_at_the_fermi_level_per_eV_per_atom_of_its_element": {"Sr 4d": 0.35, "Zn 3d": 0.01, "Al 3p": 0.27}}, "structure": {"cell": {"a": 4.283, "c": 8.376}, "sites": [["Sr", "1a", 0, 0, 0], ["Zn", "1b", 0, 0, 0.5], ["Zn", "2h", 0.5, 0.5, 0.1492], ["Al", "4i", 0, 0.5, 0.326]], "relaxed_in": "r²SCAN", "starting_structure": "a calculated one from the Alexandria database"}, "ground_state": {"method": "r²SCAN", "program": "our DFT code", "energy_above_hull_meV_per_atom": 22, "magnetic_order": "none"}, "notes_on_the_results": {"notes": ["Within 1.5 eV of the Fermi level the density of states, per eV and atom and averaged over about 0.1 eV, is highest (0.45) at −1.35 eV. Within 1.5 eV of the Fermi level it is lowest (0.18) at +1.05 eV."]}, "run_times": {"this_property": ["Our DFT code, r²SCAN single point with density of states, 2 runs (8 atoms, 320 k-points, 1,800-point k-mesh for the density of states): 8 s each on 16 vCPUs (AMD EPYC).", "Of these, the runs added for the analysis of the shells (methods run: r²SCAN) used 2.1 vCPU-minutes.", "Of these, the runs added for the analysis of the Fermi level (methods run: r²SCAN) used 2.1 vCPU-minutes.", "A calculation may also rest on runs that weren't added for it."]}}